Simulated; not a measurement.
{"formula": "P4S10", "space_group": "P-1", "property": "spin–orbit splittings at the band edges", "method": {"name": "r²SCAN with spin–orbit coupling", "program": "dft", "known_error": "In our tests on 11 semiconductors with no atom heavier than tellurium, r²SCAN's split-off energies were typically 5% under the measured ones (in Carrier and Wei, arXiv:cond-mat/0403409), while its gaps are usually too narrow, and its spin splittings have had only one test against measurement (Sakano et al., arXiv:1205.3005)."}, "notes": ["The bands, and so the gap, were made self-consistent with spin–orbit coupling, with no atom moved.", "The crystal has an inversion, which with time reversal keeps every level twofold, so no band's spins are split.", "Coordinates of k are in the reciprocal axes of the conventional cell.", "The remaining notes are on the crystal's structure and ground state.", "In a crystal of molecules, the gap in r²SCAN+rVV10 was typically 35 to 45% narrower than by G₀W₀ in our tests."], "caution": "The crystal's structure or ground state is in some doubt; see the notes after the results.", "values": {"r²SCAN_gap_without_the_coupling_eV": 2.67, "r²SCAN_gap_with_the_coupling_eV": 2.67, "valence_top_at": "near k = (0.27, −0.63, 0.23)", "conduction_bottom_at": "near k = (0.14, −0.53, 0.45)", "valence_spin_splitting_meV": 0, "valence_spin_splitting_coefficient_α_eV_Å": 0, "conduction_spin_splitting_meV": 0, "conduction_spin_splitting_coefficient_α_eV_Å": 0}, "structure": {"cell": {"a": 9.063, "b": 9.178, "c": 9.208, "alpha": 92.58, "beta": 101.38, "gamma": 109.86}, "sites": [["P", "2i", 0.0935, 0.3396, 0.2852], ["P", "2i", 0.1821, 0.8464, 0.0403], ["P", "2i", 0.256, 0.5835, 0.8134], ["P", "2i", 0.2691, 0.9386, 0.7013], ["S", "2i", 0.009, 0.4865, 0.7122], ["S", "2i", 0.0222, 0.8403, 0.5969], ["S", "2i", 0.0642, 0.2506, 0.0626], ["S", "2i", 0.208, 0.9288, 0.2425], ["S", "2i", 0.2868, 0.6739, 0.0365], ["S", "2i", 0.2955, 0.0279, 0.9232], ["S", "2i", 0.3189, 0.4298, 0.3747], ["S", "2i", 0.3442, 0.4219, 0.8073], ["S", "2i", 0.3736, 0.1069, 0.5987], ["S", "2i", 0.3728, 0.7651, 0.6975]], "relaxed_in": "r²SCAN+rVV10", "starting_structure": "a calculated one from the Materials Project"}, "ground_state": {"method": "r²SCAN+rVV10", "program": "dft", "energy_above_hull_meV_per_atom": 0, "magnetic_order": "none"}, "notes_on_the_results": {"notes": ["Without the coupling, neither edge is a threefold level that lies clear of the other bands, so no split-off energy is given.", "The remaining notes are on the crystal's structure and ground state.", "Learned potentials relaxed some other structures of this formula and put them higher, and DFT didn't calculate them, so one may still be lower."]}, "run_times": {"this_property": ["r²SCAN single point, 2 runs (28 atoms): 8 s (18 k-points) and 22 s (60 k-points) on 16 vCPUs.", "r²SCAN single point with band energies, 3 runs (28 atoms, 18 k-points): from 22 s (bands at 45 k-points) to 38 s (bands at 77 k-points) on 16 vCPUs (Intel Xeon), summing to 96 s.", "r²SCAN+SOC single point with band energies (28 atoms, 18 k-points, with a search for the band edges): 61 min on 16 vCPUs (AMD EPYC).", "Together these used 17 vCPU-hours."]}}